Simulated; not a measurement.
{"subject": "Diffusion of one Ti adatom on Ag(110)", "series": ["Adatoms on Ag(110), in which the adatom changes", "Ti adatoms on metals' fcc (110) faces, in which the substrate's metal changes"], "substrate": "The cell has Ag₈₄ and one adatom, in 11.53 × 12.23 Å at 90°, and is 24.1 Å high. It was cut from the fcc crystal (a = 4.077 Å in r²SCAN+rVV10), with close-packed rows along x, and its lowest 36 atoms are held. The clean slab was relaxed in each semilocal method, also from one random shake, which found nothing lower by over 0.02 eV. No other reconstruction was tried, whatever the real face does.", "method": {"r²SCAN+rVV10": "Plane-wave PAW in the DFT code, with a cutoff of 450 eV (the middle of a smooth one), 3 × 3 k-points centred on Γ, Gaussian smearing of 0.15 eV extrapolated to zero, and a dipole correction. Spin is collinear, with a free moment. Each site and saddle is converged to 0.03 eV/Å on DFT's own forces, and each saddle's DFT curvature along its path is negative or nearly zero, unless a doubt says otherwise. Forces had an SCF tolerance of 1e-6 eV an atom, which is looser than the default. Each energy had the default, and the program's search for lower electronic states.", "PBEsol": "Converged in the same way at its own lattice constant (-0.6%), with a cutoff of 420 eV. Its points began at r²SCAN+rVV10's, and it had no search of its own for other sites or paths.", "RPBE": "Converged in the same way at its own lattice constant (+3.3%), with a cutoff of 420 eV. Its points began at r²SCAN+rVV10's, and it had no search of its own for other sites or paths.", "search": "The learned potential PET-MAD-S v1.6.0 and then PET-OMat-S v1.0.0, corrected to this case's 20 r²SCAN+rVV10 points, proposed the structures. From 7 unlike places it found 1 site and traced 3 paths between sites, and 2 exchanges with one surface atom, of which DFT followed the lowest if it came within about 0.6 eV of the hops. Every energy here is DFT's, but which sites a saddle joins, and the stability of each point in other directions, rest on that corrected potential.", "left_out": "The energies have no zero-point or thermal part, and no spin–orbit coupling. The cell is neutral, and the surface has no defects but those named."}, "known_errors": ["Against 87 measured barriers on flat faces, mostly of metals, r²SCAN+rVV10's median error is 26% (0.08 eV), more often too high than too low, which misses our mark of 20%. Between cases that share an adatom or a substrate and differ by over 0.1 eV, it has the right order in 169 of 186 pairs, with a mean error of 47% of the mean difference. The measurements have errors too, and those of different laboratories sometimes differ severalfold. On the 67 that all three have, the median errors are 25% in r²SCAN+rVV10, 26% in PBEsol and 19% in RPBE.", "Against 26 measured adsorption energies of metal atoms, nearly all on metals, r²SCAN+rVV10's median error is 26% (0.53 eV; always guessing the measured median gives 15%), and it binds too strongly in 21. That misses our mark of 10%.", "A harder search from other starts, begun on another potential, was made for 24 random cases of this sort. It changed none of 31 barriers by over 0.03 eV, and 2 more had a value in only one of the searches. Rearranged structures are only met by chance, and it met one over 0.1 eV below the usual search's lowest in 1 of those cases. In one its lowest site was 1.6 eV (20%) higher.", "In 15 random cases on flat metals, two more layers with a finer k-mesh and more vacuum changed barriers by a mean of 0.01 eV (2% of their mean size) and at most 0.03 eV, and adsorption energies by a mean of 0.04 eV (1% or less of their mean size) and at most 0.14 eV. In 1 case the larger cell gave no barrier. In one more the two cells' lowest sites were unlike structures, 2.8 eV apart.", "In 11 random cases on flat metals, a wider cell changed barriers by a mean of 0.01 eV (3% of their mean size) and at most 0.07 eV, and adsorption energies by a mean of 0.04 eV (1% of their mean size) and at most 0.11 eV. In one more the two cells' lowest sites were unlike structures, 1.1 eV apart."], "meanings": "An adsorption energy is from the clean slab and the free atom, and is negative where the atom binds. A barrier for hopping is the highest saddle on the lowest route that was found from the adatom's lowest site to a copy of it, less that site's energy. A structure counts as rearranged, and not as a site, if an atom of the slab has left its place, or if the adatom lies over 2 Å below where it would touch the slab from above (by covalent radii). In an exchange the adatom takes a surface atom's place, and that atom becomes the adatom. Its barrier also counts from the lowest site.", "doubts": ["Some of these results are doubtful; see the notes after them."], "energies_eV": {"barrier for hopping, in any other direction": {"r²SCAN+rVV10": 1.303, "PBEsol": 1.564, "RPBE": 1.254}, "barrier for exchange with a surface atom": {"r²SCAN+rVV10": 0.208, "PBEsol": 0.217, "RPBE": 0.12}, "adsorption energy": {"r²SCAN+rVV10": -3.221, "PBEsol": -3.875, "RPBE": -2.831}, "adsorption energy in the rearranged structure": {"r²SCAN+rVV10": -3.555}}, "not_found": ["The barrier for hopping in the easiest direction isn't given in r²SCAN+rVV10, PBEsol and RPBE, as r²SCAN+rVV10's lowest route shares its saddle with a downhill exchange, so the atom may be trapped on the way. That route's top lies 0.21, 0.22 and 0.12 eV above the site."], "agreement_between_methods": ["The adsorption energy spans 1.044 eV among these 3 methods, or 32% of their mean size.", "They agree on the sign of each energy that more than one of them gives."], "rates_per_second": {"about": "At 25, 100, 250 and 400 °C, for crossing one copy of that saddle from the site that its barrier counts from, by transition-state theory with no tunnelling or recrossing. Every method takes r²SCAN+rVV10's prefactors, which treat the adatom alone, on a held slab, as a quantum harmonic oscillator. The prefactors haven't been checked against measurements, and an error of 0.1 eV in a barrier changes a rate 49-fold at 25 °C and 5.6-fold at 400 °C.", "hopping, in any other direction": {"prefactor": "4.9e12, 4.9e12, 4.9e12, 4.8e12 (from vibrations of 2.8, 4.5 and 5.0 THz at the site, and 2.9 and 4.5 THz across the saddle)", "r²SCAN+rVV10": "4.7e-10, 1.2e-5, 1.4e0, 8.5e2", "PBEsol": "1.8e-14, 3.7e-9, 4.2e-3, 9.4e0", "RPBE": "3.1e-9, 5.7e-5, 4.0e0, 2.0e3", "fastest_over_slowest": "1.7e5, 1.5e4, 9.7e2, 2.1e2"}, "exchange with a surface atom": {"prefactor": "4.9e12, 4.9e12, 4.9e12, 4.8e12 (assumed to be that for hopping in any other direction, so these rates may be tenfold off or more)", "note": "The barrier is under 3 kT from 250 °C in RPBE. The motion is then no longer by separate hops, and the rate is only a scale.", "r²SCAN+rVV10": "1.5e9, 7.6e9, 4.8e10, 1.3e11", "PBEsol": "1.1e9, 5.7e9, 3.9e10, 1.1e11", "RPBE": "4.6e10, 1.2e11, 3.4e11, 6.1e11", "fastest_over_slowest": "44, 20, 8.6, 5.3"}}, "routes_in_r²SCAN+rVV10": {"barrier for hopping, in any other direction": "The route runs across the close-packed rows. On the corrected potential the route has 1 move, of 4.1 Å, and advances by (0.0, 4.1) Å.", "barrier for exchange with a surface atom": "On the corrected potential the Ag atom that is pushed out ends 5.1 Å from where the adatom was, across the close-packed rows."}, "sites_and_saddles_in_r²SCAN+rVV10": {"lowest site": {"place": "a hollow of the trough", "nearest_neighbours_A": "1 Ag at 2.72, 4 Ag at 2.81", "height_over_the_clean_slab's_outermost_atom_A": 1.25, "most_displaced_atom_of_the_slab": "Ag, by 0.15 Å", "adatom's_Bader_charge_e": 1.04, "adatom's_Hirshfeld_moment_muB": 1.95, "cell's_moment_muB": 2.19, "change_in_the_work_function_eV": -0.36, "atoms_around_the_adatom_A": "Ti 0.00 0.00 0.00; Ag 0.00 0.00 -2.72; Ag 1.44 2.07 -1.24; Ag -1.44 2.07 -1.24; Ag -1.44 -2.07 -1.24; Ag 1.44 -2.08 -1.24; Ag 2.87 0.00 -2.53; Ag -2.87 0.00 -2.54"}, "saddle of the hop in the easiest direction, whose barrier isn't given": {"energy_over_the_lowest_site_eV": 0.208, "nearest_neighbours_A": "1 Ag at 2.69, 2 Ag at 2.71, 1 Ag at 2.93, 1 Ag at 3.02", "height_over_the_clean_slab's_outermost_atom_A": 1.02, "most_displaced_atom_of_the_slab": "Ag, by 0.86 Å", "adatom's_Bader_charge_e": 1.03, "adatom's_Hirshfeld_moment_muB": 2.02, "cell's_moment_muB": 2.4, "change_in_the_work_function_eV": -0.23, "adatom's_rough_share_of_the_motion_along_the_path": 0.43, "atoms_around_the_adatom_A": "Ti 0.00 0.00 0.00; Ag -0.50 2.56 -0.65; Ag 1.01 -0.29 -2.49; Ag -0.48 -2.47 -1.02; Ag -1.83 -0.24 -2.27; Ag 2.26 1.74 -0.98; Ag 2.35 -2.23 -0.98; Ag -3.23 1.80 -0.97; Ag -3.31 -2.29 -1.00"}, "saddle of the hop in another direction": {"energy_over_the_lowest_site_eV": 1.303, "place": "a short bridge, on a row", "nearest_neighbours_A": "2 Ag at 2.67", "height_over_the_clean_slab's_outermost_atom_A": 2.16, "most_displaced_atom_of_the_slab": "Ag, by 0.09 Å", "adatom's_Bader_charge_e": 0.68, "adatom's_Hirshfeld_moment_muB": 2.67, "cell's_moment_muB": 3.03, "change_in_the_work_function_eV": -0.56, "adatom's_rough_share_of_the_motion_along_the_path": 0.96, "atoms_around_the_adatom_A": "Ti 0.00 0.00 0.00; Ag -1.51 -0.03 -2.21; Ag 1.51 -0.02 -2.21; Ag 0.00 2.01 -3.46; Ag 0.00 -2.06 -3.45; Ag -1.44 4.04 -2.15; Ag 1.44 4.04 -2.15; Ag -4.33 -0.03 -2.15; Ag 4.33 -0.03 -2.15"}, "end of the exchange": {"nearest_neighbours_A": "2 Ag at 2.82, 1 Ag at 2.84, 1 Ag at 2.85, 1 Ag at 2.86, 1 Ag at 2.87, 1 Ag at 2.90, 1 Ag at 2.91", "height_over_the_clean_slab's_outermost_atom_A": 0.01, "most_displaced_atom_of_the_slab": "Ag, by 2.86 Å, with its neighbours 1 Ag at 2.73, 1 Ag at 2.78, 1 Ag at 2.80, 1 Ti at 2.82, 1 Ag at 2.83 Å", "place": "in the place of the atom that it pushed out", "adatom's_Bader_charge_e": 1.19, "adatom's_Hirshfeld_moment_muB": 1.67, "cell's_moment_muB": 1.97, "change_in_the_work_function_eV": -0.11, "atoms_around_the_adatom_A": "Ti 0.00 0.00 0.00; Ag 1.46 -2.00 -1.34; Ag -1.55 -1.99 1.28; Ag 0.02 0.05 -2.84; Ag -1.43 2.07 -1.33; Ag 1.45 2.08 -1.33; Ag -1.44 -2.01 -1.45; Ag 2.90 0.04 -0.03; Ag -2.91 0.08 0.03; Ag 0.00 -4.01 0.03; Ag -2.88 0.06 -2.83; Ag 2.89 0.04 -2.84; Ag 0.01 4.10 -0.01"}}, "clean_surface": {"work_function_eV": {"r²SCAN+rVV10": 4.19, "PBEsol": 4.29, "RPBE": 3.98}, "top_layer's_d_band_centre_from_the_Fermi_level_eV": {"r²SCAN+rVV10": {"Ag": -4.32}}}, "free_atom": {"moment_muB": {"r²SCAN+rVV10": 4.0, "PBEsol": 4.0, "RPBE": 3.7}, "note": "Each is that method's lowest state, while the real atom has 2 unpaired electrons (by ASE's table)."}, "notes_on_the_results": {"doubts": ["The search met a structure in which the atom has gone beneath the surface, or displaced or reacted with its atoms, and which is 0.33 eV lower in r²SCAN+rVV10. So any barriers are those of a metastable adatom. In r²SCAN+rVV10 that structure is the exchange's end."]}, "run_times": ["r²SCAN+rVV10 relaxation of a bulk metal in the DFT code (1 atoms): 8 s on 8 vCPUs (AMD EPYC).", "r²SCAN+rVV10 relaxation of a clean slab (84 atoms): 518 s on 16 vCPUs (AMD EPYC).", "search for sites and paths on the learned potential PET-MAD-S v1.6.0 (85 atoms): 176 s on 8 vCPUs (Intel Xeon).", "r²SCAN+rVV10 single points that steer the search in the DFT code, 7 runs (85 atoms): 24 to 82 s each on one H100.", "search for sites and paths on the learned potential PET-OMat-S v1.0.0, corrected to the DFT points so far, 3 runs (85 atoms): 104 to 174 s each on 8 vCPUs (AMD EPYC, Intel Xeon).", "r²SCAN+rVV10 points that settle a minimum, and its search for lower states, in the DFT code, 2 runs (85 atoms): 42 to 49 s each on one H100.", "r²SCAN+rVV10 points that settle a saddle, and its search for lower states, in the DFT code, 2 runs (85 atoms): 89 to 173 s each on one H100.", "r²SCAN+rVV10 single point of a clean slab, with the search for lower states, in the DFT code (84 atoms): 584 s on 16 vCPUs (AMD EPYC).", "r²SCAN+rVV10 states of a free atom in the DFT code (1 atoms): 146 s on 8 vCPUs (AMD EPYC).", "r²SCAN+rVV10 single points for the adatom's vibrations in the DFT code, 2 runs (85 atoms): 56 to 114 s each on one H100.", "PBEsol relaxation of a bulk metal in the DFT code (1 atoms): 8 s on 8 vCPUs (AMD EPYC).", "PBEsol relaxation of a clean slab, 2 runs (84 atoms): 24 to 316 s each on 16 vCPUs (AMD EPYC).", "PBEsol single point of a clean slab, with the search for lower states, in the DFT code (84 atoms): 492 s on 16 vCPUs (AMD EPYC).", "PBEsol states of a free atom in the DFT code (1 atoms): 24 s on 8 vCPUs (AMD EPYC).", "PBEsol points that settle a minimum, and its search for lower states, in the DFT code (85 atoms): 41 s on one H100.", "PBEsol points that settle a saddle, and its search for lower states, in the DFT code, 2 runs (85 atoms): 44 to 51 s each on one H100.", "RPBE relaxation of a bulk metal in the DFT code (1 atoms): 8 s on 8 vCPUs (AMD EPYC).", "RPBE relaxation of a clean slab, 2 runs (84 atoms): 24 to 328 s each on 16 vCPUs (AMD EPYC).", "RPBE single point of a clean slab, with the search for lower states, in the DFT code (84 atoms): 362 s on 16 vCPUs (AMD EPYC).", "RPBE states of a free atom in the DFT code (1 atoms): 65 s on 8 vCPUs (AMD EPYC).", "RPBE points that settle a minimum, and its search for lower states, in the DFT code (85 atoms): 37 s on one H100.", "RPBE points that settle a saddle, and its search for lower states, in the DFT code, 2 runs (85 atoms): 52 to 79 s each on one H100."]}